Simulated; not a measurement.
{"formula": "W3MoTe6Se2", "space_group": "P-6m2", "property": "band gap", "method": {"name": "HSE06, without phonons or spin–orbit coupling, but for the values that name the coupling", "program": "dft", "known_error": "In our tests on 27 semiconductors to which it gave under 1 eV, HSE06 missed the measured gap by 0.2 eV on average."}, "notes": ["The change that spin–orbit coupling makes to the gap is from HSE06 made self-consistent with it.", "The gap with the coupling is the one to compare with measurement.", "In our tests on 16 gaps under 4 eV, HSE06 with the coupling was 0.2 eV narrower than measured on average, and it can be 1 eV narrower in an ionic crystal.", "The remaining notes are on the crystal's structure and ground state.", "The ground state's two gaps alone don't show whether spin–orbit coupling has inverted the bands."], "caution": "Some of these results are doubtful; see the notes after them.", "values": {"band_gap_eV": 0.63, "gap_type": "direct", "valence_top_at": "K", "conduction_bottom_at": "K", "least_direct_gap_eV": 0.63, "band_gap_with_spin_orbit_eV": 0.29, "least_direct_gap_with_spin_orbit_eV": 0.29}, "structure": {"cell": {"a": 3.474, "c": 27.927}, "sites": [["W", "1a", 0, 0, 0], ["W", "2h", "1/3", "2/3", 0.2433], ["Mo", "1b", 0, 0, 0.5], ["Te", "2g", 0, 0, 0.178], ["Te", "2g", 0, 0, 0.3087], ["Te", "2h", "1/3", "2/3", 0.4348], ["Se", "2h", "1/3", "2/3", 0.0576]], "relaxed_in": "r²SCAN+rVV10", "starting_structure": "a calculated one from the Alexandria database"}, "ground_state": {"method": "r²SCAN+rVV10", "program": "dft", "energy_above_hull_meV_per_atom": 41, "band_gap_eV": 0.39, "band_gap_with_spin_orbit_eV": 0.14, "magnetic_order": "none"}, "notes_on_the_results": {"notes": ["In so narrow a gap the coupling may have inverted the bands, which this calculation doesn't check."]}, "run_times": {"this_property": ["HSE06 single point with band energies, 2 runs (12 atoms): 50 s (49 k-points, bands at 6 k-points) and 52 s (64 k-points, bands at 5 k-points) on 16 vCPUs (AMD EPYC).", "HSE06 single point, 2 runs (12 atoms): 27 s (49 k-points) and 33 s (64 k-points) on 16 vCPUs (AMD EPYC).", "HSE06+SOC single point with band energies, 2 runs (12 atoms, 49 k-points): 1.9 min (bands at 1 k-point) and 4.6 min (bands at 3 k-points) on 32 vCPUs (AMD EPYC).", "Together these used 4.2 vCPU-hours."]}}